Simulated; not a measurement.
{"formula": "AgBiMgTe3", "space_group": "P2_1/m", "property": "relaxed structure and formation energy", "method": {"name": "r²SCAN+rVV10", "program": "dft"}, "notes": ["The values with spin–orbit coupling rest on a further run, with no atom moved. All the others leave it out. In our tests on four compounds of Pb, formation energies lay 0.12 eV per atom below measured enthalpies on average without the coupling, and 0.03 below with it.", "The hull is built from a list of measured and predicted phases of these elements, in the same method. Most of those were relaxed by a learned potential and then loosely by DFT, which in a few left the potential's cell as it was.", "In our tests the cohesive energies of 22 transition metals missed by 0.4 eV per atom on average, and a compound carries its elements' errors in proportion.", "Without spin–orbit coupling, which lowers free atoms of Tl, Pb, Bi and Po, the cohesive energy is too high.", "A label such as Te1 counts that element's sites, in the structure's order.", "Our list of phases has no other structure of this formula, so none was compared.", "r²SCAN+rVV10 puts Cu's and Ag's filled d levels too high, so such a compound's gap is typically 0.6 to 1.1 eV too narrow, and can close."], "caution": "Some of these results are doubtful; see the notes after them.", "structure": {"cell": {"a": 8.613, "b": 4.519, "c": 9.347, "beta": 104.34}, "sites": [["Ag", "2e", 0.0916, 0.25, 0.024], ["Bi", "2e", 0.2035, 0.25, 0.6868], ["Mg", "2e", 0.7003, 0.25, 0.6813], ["Te", "2e", 0.0848, 0.25, 0.3577], ["Te", "2e", 0.5744, 0.25, 0.3681], ["Te", "2e", 0.726, 0.25, 0.9828]], "relaxed_in": "r²SCAN+rVV10", "before_relaxation": {"source": "a calculated one from the Alexandria database", "space_group": "P2_1/m", "cell": {"a": 8.785, "b": 4.597, "c": 9.491, "beta": 104.8}, "sites": [["Ag", "2e", 0.0927, 0.25, 0.0181], ["Bi", "2e", 0.2083, 0.25, 0.6785], ["Mg", "2e", 0.7138, 0.25, 0.6827], ["Te", "2e", 0.0786, 0.25, 0.3553], ["Te", "2e", 0.5748, 0.25, 0.3734], ["Te", "2e", 0.7303, 0.25, 0.9803]]}}, "values": {"formation_energy_eV_per_atom": -0.379, "energy_above_hull_meV_per_atom": 96, "cohesive_energy_eV_per_atom": 2.89, "band_gap_eV": 0.0, "states_at_fermi_level_per_eV_per_atom": 0.011, "unenhanced_sommerfeld_coefficient_mJ_per_K2_per_mol_of_atoms": 0.03, "density_g_per_cm3": 6.82, "volume_Å3_per_atom": 29.38, "magnetic_order": "none", "formation_energy_with_spin_orbit_eV_per_atom": -0.348, "band_gap_with_spin_orbit_eV": 0.0, "states_at_fermi_level_with_spin_orbit_per_eV_per_atom": 0.06, "dimensions_of_bonding": 3, "is_polar": false, "nearest_neighbours_Å": {"Ag–Ag": 2.73, "Ag–Te": 2.76, "Mg–Te": 2.77, "Bi–Te": 2.99}, "neighbours": {"Ag": "2 Ag at 2.73 Å, 4 Te (2 at 2.76, 1 at 3.08 and 1 at 3.13 Å) and 1 Bi at 3.52 Å [AgTe₄, with angles of 82, 100, 110 and 125°]", "Bi": "7 Te (5 at 2.99 to 3.31 and 2 at 3.75 Å) and 1 Ag at 3.52 Å", "Mg": "6 Te at 2.77 to 3.22 Å [MgTe₆ octahedron, uneven bonds, angles 77 to 103°]", "Te1": "3 Bi (1 at 2.99 and 2 at 3.31 Å), 2 Mg at 3.00 Å and 1 Ag at 3.13 Å", "Te2": "3 Mg (1 at 2.86 and 2 at 3.22 Å) and 2 Bi at 3.08 Å", "Te3": "3 Ag (2 at 2.76 and 1 at 3.08 Å), 1 Mg at 2.77 Å and 2 Bi at 3.75 Å"}, "shortest_distances_of_other_pairs_Å": {"Ag–Mg": 3.67}, "lowest_mixture_of_other_formulas": [{"formula": "Bi2Te3", "space_group": "R-3m", "share_of_atoms": 0.417, "formation_energy_eV_per_atom": -0.268, "structure_is_from": "the Materials Project"}, {"formula": "MgTe", "space_group": "P6_3mc", "share_of_atoms": 0.333, "formation_energy_eV_per_atom": -1.029, "structure_is_from": "the Materials Project"}, {"formula": "Ag2Te", "space_group": "P2_1/c", "share_of_atoms": 0.25, "formation_energy_eV_per_atom": -0.081, "structure_is_from": "the Materials Project"}], "energy_above_that_mixture_meV_per_atom": 96}, "notes_on_the_results": {"notes": ["DFT reaches this structure both by itself and after a learned potential has taken the relaxation's first steps. No distortion of lower symmetry was looked for, except any that an order of spins or orbitals brings, so the crystal may be unstable against one.", "The states at the Fermi level are averaged over about 0.1 eV. The mesh of k-points doesn't resolve so few, so they and the Sommerfeld coefficient are only rough.", "Through its 4 Te, Ag shares edges with 2 Ag, 3 Bi and 2 Mg, and corners with 2 Ag (Ag–Te–Ag 110°), 3 Bi and 1 Mg. Through its 7 Te, Bi shares faces with 2 Bi, edges with 3 Ag, 2 Bi and 4 Mg, and corners with 3 Ag and 6 Mg. Through its 6 Te, Mg shares edges with 2 Ag, 4 Bi and 4 Mg, and corners with 1 Ag and 6 Bi.", "The formation energy is relative to fcc Ag, rhombohedral Bi, hcp Mg and trigonal Te.", "No lower state came from starting with parallel spins.", "Any gap is under 0.05 eV, as the valence and conduction bands touch or nearly do. They are at most 0.02 eV apart.", "With spin–orbit coupling it has no gap, as the valence and conduction bands touch."], "on_the_method": {"known_error": "On compounds with a large volume per atom in our tests, it missed measured formation enthalpies by 0.06 eV per atom and volumes by 1.7% on average. Its competing phases and elements may have used any of our builds. Put on one zero, their energies agreed within 0.13 meV per atom in nine of ten, but about one magnetic run in fifty ended in another state."}}, "run_times": {"relaxation_and_ground_state": ["The learned potential PET-MAD, first guess at the structure, which DFT may not use (12 atoms): 14 s on 4 vCPUs (AMD EPYC).", "r²SCAN+rVV10 single point, 2 runs (12 atoms, 30 k-points, spin-polarised): 24 to 31 s each on 4 vCPUs (AMD EPYC).", "r²SCAN+rVV10 single point, 6 runs (12 atoms): from 7 s (100 k-points, light settings) to 16 s (252 k-points) on 16 vCPUs (AMD EPYC), summing to 71 s.", "r²SCAN+rVV10 relaxation, 3 runs (12 atoms): from 11 s (30 k-points, 9 steps) to 29 s (100 k-points, 11 steps) on 16 vCPUs (AMD EPYC), summing to 53 s.", "r²SCAN+rVV10 single point with band energies, 2 runs (12 atoms, 72 k-points): 10 s (bands at 15 k-points) and 19 s (bands at 120 k-points) on 16 vCPUs (AMD EPYC).", "r²SCAN+rVV10 single point with density of states (12 atoms, 48 k-points, 384-point k-mesh for the density of states): 21 s on 16 vCPUs (AMD EPYC).", "r²SCAN+rVV10+SOC single point with density of states (12 atoms, 48 k-points, 384-point k-mesh for the density of states): 4.3 min on 16 vCPUs (AMD EPYC).", "r²SCAN+rVV10+SOC single point with band energies, 2 runs (12 atoms, 48 k-points): 23 s (bands at 11 k-points) and 42 s (with a search for the band edges over many further k-points) on 16 vCPUs (AMD EPYC).", "Together these used 2.3 vCPU-hours."]}}